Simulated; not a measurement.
{"subject": "cubic SrTiO₃ with Sn on 12.5% of the Ti sites (2.1×10²¹ cm⁻³)", "series": ["Dopants on 12.5% of the Ti sites of cubic SrTiO₃ (2.1×10²¹ cm⁻³)", "Sn on Ti in cubic SrTiO₃"], "host": {"name": "cubic SrTiO₃", "space_group": "Pm-3m", "conventional_vectors_ang": {"a": [3.907, 0.0, 0.0], "b": [0.0, 3.907, 0.0], "c": [0.0, 0.0, 3.907]}, "about": "Its lattice was relaxed beforehand in our DFT code, with r²SCAN. It's kept cubic, as at room temperature, though its octahedra would turn at 0 K.", "conduction_edge_at": "Γ", "valence_edge_at": "R"}, "cell": {"about": "One neutral dopant in a periodic cell with the undoped lattice, so the dopants form an ordered array, all of them substitutional, with no pairs, clusters or compensating defects. It doesn't show whether so much can be dissolved, or how much of it would be active in a real sample. In particular, one neutral dopant can't form a negative DX centre by taking another's electron.", "formula": "Sr8Ti7O24Sn", "nearest_dopants_apart_ang": 7.8, "vectors_ang": [[7.813, 0.0, 0.0], [0.0, 7.813, 0.0], [0.0, 0.0, 7.813]]}, "structure": {"method": "r²SCAN in VASP 6.6.1 (our patched build), on a k-mesh of 4×4×4, shifted off Γ, with our own optimiser. PBEsol first relaxed 6 starts with no symmetry in a cell of 80 atoms: the dopant on its site, with its neighbours moved out or in, with a bond broken in either of two ways, and shaken. r²SCAN then relaxed the lowest few there, each with the symmetry that it nearly had, and the best once more with no symmetry and a bond stretched. The lowest, and up to three others that might be lower at this concentration, were then relaxed in this cell. A form with less symmetry is taken only if it's lower by about 0.03 eV. In r²SCAN, a dopant whose valence differs from the replaced atom's began with a moment, and unless one is given lost it, or was lower without it. A hybrid's own relaxation, which wasn't run, might trap a carrier that this leaves free.", "site": "Ti site, beside 6 O", "point_group": "m-3m", "keeps_the_site's_symmetry": true, "dopant's_move_ang": 0.0, "bonds_ang": ["O 2.005", "O 2.005", "O 2.005", "O 2.005", "O 2.005", "O 2.005"], "the_replaced_atom's_bonds_ang": ["O 1.953", "O 1.953", "O 1.953", "O 1.953", "O 1.953", "O 1.953"], "atoms_near_the_dopant_ang": ["Sn 0.000 0.000 0.000", "O -2.005 0.000 0.000", "O 0.000 -2.005 0.000", "O 0.000 0.000 -2.005", "O 0.000 0.000 2.005", "O 0.000 2.005 0.000", "O 2.005 0.000 0.000", "Sr -1.971 -1.971 -1.971", "Sr -1.971 -1.971 1.972", "Sr -1.971 1.972 -1.971", "Sr -1.971 1.972 1.972", "Sr 1.972 -1.971 -1.971", "Sr 1.972 -1.971 1.972", "Sr 1.972 1.972 -1.971", "Sr 1.972 1.972 1.972"], "notes": ["Some starts went lower by distorting the host throughout the cell, and those forms weren't taken."]}, "lattice_strain": {"method": "r²SCAN in VASP 6.6.1 (our patched build): the doped cell's stress, less the undoped cell's and corrected for the plane waves' cutoff and the forces left on its atoms, over the host's stiffness. This is the strain that would free the cell, to first order, averaged over the dopant's orientations. It includes the free carriers' own effect. The bands below are at the undoped lattice, and the gap's further change is the undoped host's under this strain, in r²SCAN.", "known_error": "Against measured lattices, for 17 dopants in Si, Ge, diamond, GaAs, GaSb and two oxides, the median error in the strain over the dopants' density was 0.25 Å³, or 9%, with every sign right, which passed our check. In those oxides, Nb's in SrTiO₃ was 1% too large, and Sn's in In₂O₃ 37% too small. It has no layered host.", "mean_linear_strain_percent": 0.516, "linear_strain_over_the_dopants'_density_ang3": 2.46, "gap's_further_change_eV": -0.035}, "bands": {"method": "Each method is a self-consistent run in VASP 6.6.1 (our patched build) on the structure above, with a Gaussian smearing of 0.08 eV and no spin–orbit coupling. Our own script unfolds its orbitals by projecting them on the host's Bloch states. A doped cell's band edge is where most of the weight of the host's edge state has gone, so the dopant's own states may lie in the gap beyond it. Where the dopant splits degenerate states, an edge or valley is the mean of those that fold onto one k-point of the cell. Changes are from the same cell with no dopant, and an edge's own shift is against the mean potential at the cores of the host's atoms beyond the dopant's neighbours. A share on an atom is that of the weight within all the atoms' spheres. Carriers count as free where over half of their orbital (or 35%, if that gives a whole number of them) lies on the host's few states nearest the edge, or nearly all on its nearest dozen, and the edge itself holds some. Two filled orbitals that share one such state evenly count as one. The plane waves reach 430 eV, with the PAW files O_GW, Sn_d, Sr_sv and Ti_sv. The array folds host states near the conduction edge onto each other, and the dopant's self-consistent potential mixes them. The scattering potential is the root-mean-square matrix element between those that first become nearly level, about 0.09 eV from the edge and 0.80 Å⁻¹ apart, times the cell's volume. Where a second band is nearly level at the same wavevector, the mean includes the element with it too, which may be zero by symmetry. In the Born approximation the rate of scattering between them goes as its square. It isn't a mobility, and says nothing of scattering between other states. It's left out where the dopant mixes them strongly with further levels.", "known_error": "For 11 isovalent dopants in tetrahedral hosts and In₂O₃, HSE06's change of gap, with the lattice free, always had the measured sign, and a median error of 0.02 eV, or 18% (15 to 34% in the meta-GGAs). It missed our check on the differences between one host's dopants. In our tests on F in ZnO and Al in Si, a cutoff of 620 eV with finer grids moved the meta-GGAs' change of gap, Fermi level and mass by at most 1%. For Al in 54 atoms of Si, a finer k-mesh moved HSE06's by 3%, 1% and under 1%. The array's shape matters. For 147 dopants in two shapes of cell, scaled to one concentration, r²SCAN's change of gap differed by a median of 0.012 eV (28% of it), and for one in ten by over 0.04 eV, or more than its own size.", "HSE06, a screened hybrid": {"k_mesh": "3×3×3, through Γ", "spin": "It was run without spin.", "outcome": "It gives no free carriers.", "undoped_gap_eV": 3.307, "gap_change_eV": 0.141, "conduction_edge": {"shift_eV": 0.079, "weight_kept_percent": 61, "on_the_dopant_percent": 0.0, "split_between": [{"shift_eV": -24.525, "weight_percent": 10}, {"shift_eV": 0.079, "weight_percent": 61}, {"shift_eV": 0.773, "weight_percent": 25}]}, "valence_edge": {"shift_eV": -0.063, "weight_kept_percent": 100, "on_the_dopant_percent": 0.0}, "gap_between_the_cell's_filled_and_empty_bands_at_the_k_points_run_eV": 3.444, "scattering_potential_for_electrons_eV_ang3": 160.0}, "r²SCAN, a meta-GGA": {"k_mesh": "6×6×6, shifted off Γ", "spin": "It was run without spin.", "outcome": "It gives no free carriers.", "undoped_gap_eV": 2.279, "gap_change_eV": 0.117, "conduction_edge": {"shift_eV": 0.064, "weight_kept_percent": 61, "on_the_dopant_percent": 0.0, "split_between": [{"shift_eV": -22.572, "weight_percent": 10}, {"shift_eV": 0.064, "weight_percent": 61}, {"shift_eV": 0.702, "weight_percent": 26}]}, "valence_edge": {"shift_eV": -0.053, "weight_kept_percent": 100, "on_the_dopant_percent": 0.0}, "gap_between_the_cell's_filled_and_empty_bands_at_the_k_points_run_eV": 2.395, "scattering_potential_for_electrons_eV_ang3": 150.0}, "TASK, a meta-GGA made for band gaps": {"k_mesh": "6×6×6, shifted off Γ", "spin": "It was run without spin.", "outcome": "It gives no free carriers.", "undoped_gap_eV": 2.708, "gap_change_eV": 0.112, "conduction_edge": {"shift_eV": 0.063, "weight_kept_percent": 59, "on_the_dopant_percent": 0.0, "split_between": [{"shift_eV": -23.523, "weight_percent": 10}, {"shift_eV": 0.063, "weight_percent": 59}, {"shift_eV": 0.688, "weight_percent": 27}]}, "valence_edge": {"shift_eV": -0.049, "weight_kept_percent": 100, "on_the_dopant_percent": 0.0}, "gap_between_the_cell's_filled_and_empty_bands_at_the_k_points_run_eV": 2.816, "scattering_potential_for_electrons_eV_ang3": 140.0}, "LAK, a meta-GGA made for gaps and bonding": {"k_mesh": "6×6×6, shifted off Γ", "spin": "It was run without spin.", "outcome": "It gives no free carriers.", "undoped_gap_eV": 2.488, "gap_change_eV": 0.118, "conduction_edge": {"shift_eV": 0.064, "weight_kept_percent": 61, "on_the_dopant_percent": 0.0, "split_between": [{"shift_eV": -22.93, "weight_percent": 10}, {"shift_eV": 0.064, "weight_percent": 61}, {"shift_eV": 0.695, "weight_percent": 26}]}, "valence_edge": {"shift_eV": -0.054, "weight_kept_percent": 100, "on_the_dopant_percent": 0.0}, "gap_between_the_cell's_filled_and_empty_bands_at_the_k_points_run_eV": 2.605, "scattering_potential_for_electrons_eV_ang3": 140.0}, "agreement": "The methods agree on the number of free carriers. At the undoped lattice the gap widens in HSE06, r²SCAN, TASK and LAK."}, "run_times": ["PBEsol relaxation of a doped cell in VASP, 6 runs (80 atoms): 536 to 1,705 s each on 8 vCPUs (AMD EPYC).", "r²SCAN relaxation of a doped cell in VASP (80 atoms): 563 s on 16 vCPUs (AMD EPYC).", "r²SCAN relaxation of a doped cell in VASP (80 atoms): 3,530 s on 32 vCPUs (AMD EPYC).", "r²SCAN relaxation of a doped cell in VASP (40 atoms): 314 s on 8 vCPUs (AMD EPYC).", "r²SCAN stress of the doped cell in VASP (40 atoms): 655 s on 8 vCPUs (Intel Xeon).", "r²SCAN stress of the undoped cell in VASP (40 atoms): 393 s on 16 vCPUs (AMD EPYC).", "r²SCAN bands of the doped cell in VASP (40 atoms): 255 s on 16 vCPUs (Intel Xeon).", "r²SCAN bands of the undoped cell in VASP (40 atoms): 291 s on 16 vCPUs (AMD EPYC).", "TASK bands of the doped cell in VASP (40 atoms): 386 s on 16 vCPUs (AMD EPYC).", "TASK bands of the undoped cell in VASP (40 atoms): 344 s on 16 vCPUs (AMD EPYC).", "LAK bands of the doped cell in VASP (40 atoms): 280 s on 16 vCPUs (Intel Xeon).", "LAK bands of the undoped cell in VASP (40 atoms): 421 s on 16 vCPUs (AMD EPYC).", "HSE06 bands of the doped cell in VASP (40 atoms): 2,948 s on 32 vCPUs (AMD EPYC).", "HSE06 bands of the undoped cell in VASP (40 atoms): 2,588 s on 32 vCPUs (AMD EPYC)."]}